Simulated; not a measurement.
{"formula": "C11H16N4O", "space_group": "P-1", "property": "electric field gradients and quadrupole couplings", "method": {"name": "r²SCAN+rVV10", "program": "dft", "known_error": "In our tests on 74 crystals, 83 quadrupole couplings of various elements lay typically 10% from the measured ones, and within 25% four times in five, though small ones can be far off."}, "notes": ["The gradients are for atoms at rest. Vzz is the tensor's principal value of largest size. A coupling is the size of eQVzz/h, for the isotope's tabulated quadrupole moment Q (Stone, IAEA, INDC(NDS)-0833, 2021). A site's number counts its element's sites in the structure's order.", "Our tests had no ²H, and no ¹⁴N in a molecule. Where water or a CH₃, NH₃ or NH₄ group turns, a measured coupling is an average, and can be far smaller.", "The remaining notes are on the crystal's structure and ground state.", "In a crystal of molecules, the gap in r²SCAN+rVV10 was typically 35 to 45% narrower than by G₀W₀ in our tests."], "caution": "Some of these results are doubtful; see the notes after them.", "values": {"sites": {"C1": {"Vzz_1e21_V_per_m2": 1.29, "asymmetry": 0.95}, "C2": {"Vzz_1e21_V_per_m2": 3.47, "asymmetry": 0.16}, "C3": {"Vzz_1e21_V_per_m2": 3.38, "asymmetry": 0.24}, "C4": {"Vzz_1e21_V_per_m2": 1.6, "asymmetry": 0.94}, "C5": {"Vzz_1e21_V_per_m2": 0.88, "asymmetry": 0.19}, "C6": {"Vzz_1e21_V_per_m2": -2.35, "asymmetry": 0.05}, "C7": {"Vzz_1e21_V_per_m2": 3.63, "asymmetry": 0.29}, "C8": {"Vzz_1e21_V_per_m2": 1.15, "asymmetry": 0.1}, "C9": {"Vzz_1e21_V_per_m2": 0.93, "asymmetry": 0.25}, "C10": {"Vzz_1e21_V_per_m2": -2.54, "asymmetry": 0.24}, "C11": {"Vzz_1e21_V_per_m2": 0.99, "asymmetry": 0.33}, "H1": {"Vzz_1e21_V_per_m2": 2.62, "asymmetry": 0.07, "isotope": "2H", "quadrupole_coupling_size_MHz": 0.181, "highest_NQR_line_MHz": 0.139}, "H2": {"Vzz_1e21_V_per_m2": 2.68, "asymmetry": 0.08, "isotope": "2H", "quadrupole_coupling_size_MHz": 0.185, "highest_NQR_line_MHz": 0.143}, "H3": {"Vzz_1e21_V_per_m2": 2.73, "asymmetry": 0.07, "isotope": "2H", "quadrupole_coupling_size_MHz": 0.189, "highest_NQR_line_MHz": 0.145}, "H4": {"Vzz_1e21_V_per_m2": 2.63, "asymmetry": 0.07, "isotope": "2H", "quadrupole_coupling_size_MHz": 0.182, "highest_NQR_line_MHz": 0.139}, "H5": {"Vzz_1e21_V_per_m2": 3.58, "asymmetry": 0.16, "isotope": "2H", "quadrupole_coupling_size_MHz": 0.248, "highest_NQR_line_MHz": 0.195}, "H6": {"Vzz_1e21_V_per_m2": 2.55, "asymmetry": 0.07, "isotope": "2H", "quadrupole_coupling_size_MHz": 0.176, "highest_NQR_line_MHz": 0.135}, "H7": {"Vzz_1e21_V_per_m2": 2.74, "asymmetry": 0.08, "isotope": "2H", "quadrupole_coupling_size_MHz": 0.19, "highest_NQR_line_MHz": 0.146}, "H8": {"Vzz_1e21_V_per_m2": 2.82, "asymmetry": 0.05, "isotope": "2H", "quadrupole_coupling_size_MHz": 0.195, "highest_NQR_line_MHz": 0.148}, "H9": {"Vzz_1e21_V_per_m2": 3.07, "asymmetry": 0.07, "isotope": "2H", "quadrupole_coupling_size_MHz": 0.212, "highest_NQR_line_MHz": 0.163}, "H10": {"Vzz_1e21_V_per_m2": 2.75, "asymmetry": 0.03, "isotope": "2H", "quadrupole_coupling_size_MHz": 0.19, "highest_NQR_line_MHz": 0.144}, "H11": {"Vzz_1e21_V_per_m2": 2.74, "asymmetry": 0.03, "isotope": "2H", "quadrupole_coupling_size_MHz": 0.189, "highest_NQR_line_MHz": 0.144}, "H12": {"Vzz_1e21_V_per_m2": 2.62, "asymmetry": 0.07, "isotope": "2H", "quadrupole_coupling_size_MHz": 0.181, "highest_NQR_line_MHz": 0.139}, "H13": {"Vzz_1e21_V_per_m2": 2.73, "asymmetry": 0.03, "isotope": "2H", "quadrupole_coupling_size_MHz": 0.189, "highest_NQR_line_MHz": 0.143}, "H14": {"Vzz_1e21_V_per_m2": 3.04, "asymmetry": 0.07, "isotope": "2H", "quadrupole_coupling_size_MHz": 0.21, "highest_NQR_line_MHz": 0.161}, "H15": {"Vzz_1e21_V_per_m2": 2.75, "asymmetry": 0.04, "isotope": "2H", "quadrupole_coupling_size_MHz": 0.19, "highest_NQR_line_MHz": 0.144}, "H16": {"Vzz_1e21_V_per_m2": 2.76, "asymmetry": 0.04, "isotope": "2H", "quadrupole_coupling_size_MHz": 0.19, "highest_NQR_line_MHz": 0.145}, "O": {"Vzz_1e21_V_per_m2": -16.7, "asymmetry": 0.93, "isotope": "17O", "quadrupole_coupling_size_MHz": 10.3, "highest_NQR_line_MHz": 2.76}, "N1": {"Vzz_1e21_V_per_m2": -8.02, "asymmetry": 0.99, "isotope": "14N", "quadrupole_coupling_size_MHz": 3.96, "highest_NQR_line_MHz": 3.95}, "N2": {"Vzz_1e21_V_per_m2": 8.1, "asymmetry": 0.8, "Vzz_axis": "at 55° to its shortest bond (to C)", "isotope": "14N", "quadrupole_coupling_size_MHz": 4.0, "highest_NQR_line_MHz": 3.81}, "N3": {"Vzz_1e21_V_per_m2": -6.87, "asymmetry": 0.48, "Vzz_axis": "at 89° to its shortest bond (to N)", "isotope": "14N", "quadrupole_coupling_size_MHz": 3.39, "highest_NQR_line_MHz": 2.95}, "N4": {"Vzz_1e21_V_per_m2": -6.73, "asymmetry": 0.58, "Vzz_axis": "at 89° to its shortest bond (to C)", "isotope": "14N", "quadrupole_coupling_size_MHz": 3.33, "highest_NQR_line_MHz": 2.98}}}, "structure": {"cell": {"a": 6.759, "b": 7.21, "c": 11.884, "alpha": 86.56, "beta": 81.85, "gamma": 64.06}, "sites": [["C", "2i", 0.0078, 0.3662, 0.1964], ["C", "2i", 0.127, 0.1384, 0.9158], ["C", "2i", 0.1575, 0.7154, 0.4869], ["C", "2i", 0.1601, 0.1857, 0.2514], ["C", "2i", 0.1984, 0.5974, 0.8367], ["C", "2i", 0.2754, 0.404, 0.8858], ["C", "2i", 0.2798, 0.6928, 0.3677], ["C", "2i", 0.3458, 0.1799, 0.6229], ["C", "2i", 0.3685, 0.1437, 0.2826], ["C", "2i", 0.4441, 0.9481, 0.33], ["C", "2i", 0.4796, 0.2816, 0.939], ["H", "2i", -0.011, 0.8398, 0.4896], ["H", "2i", 0.009, 0.1126, 0.8731], ["H", "2i", 0.0864, 0.1349, 1.0078], ["H", "2i", 0.1436, 0.5709, 0.5088], ["H", "2i", 0.1674, 0.8352, 0.6262], ["H", "2i", 0.2004, 0.645, 0.3088], ["H", "2i", 0.2932, 0.0182, 0.8901], ["H", "2i", 0.2256, 0.1187, 0.6509], ["H", "2i", 0.2793, 0.6981, 0.8272], ["H", "2i", 0.2758, 0.3396, 0.6518], ["H", "2i", 0.3725, 0.1803, 0.53], ["H", "2i", 0.4506, 0.5758, 0.3676], ["H", "2i", 0.4392, 0.2773, 0.0314], ["H", "2i", 0.4512, 0.2431, 0.2749], ["H", "2i", 0.4045, 0.6493, 0.0797], ["H", "2i", 0.4372, 0.8772, 0.0924], ["O", "2i", 0.2768, 0.7574, 0.5631], ["N", "2i", 0.0556, 0.5264, 0.1695], ["N", "2i", 0.1086, 0.0271, 0.2784], ["N", "2i", 0.1187, 0.3363, 0.8797], ["N", "2i", 0.2841, 0.8845, 0.3257]], "relaxed_in": "r²SCAN+rVV10", "starting_structure": "a measured one from the Crystallography Open Database"}, "ground_state": {"method": "r²SCAN+rVV10", "program": "dft", "energy_above_hull_meV_per_atom": 183, "magnetic_order": "none"}, "notes_on_the_results": {"notes": ["By Löwdin's projections, N1's p orbital along the axis of Vzz holds 1.53 electrons, and the two across it 1.14 each on average; N2's p orbital along the axis of Vzz holds 0.99 electrons, and the two across it 1.42 each on average; N3's p orbital along the axis of Vzz holds 1.48 electrons, and the two across it 1.13 each on average. These counts move charge from anions to cations, so they compare only between sites with like neighbours, and to about 0.03 electron. In our tests such counts followed large changes of a gradient, but not always those of about 10%.", "Where the asymmetry is near 1, Vzz's sign and axis say little.", "The remaining notes are on the crystal's structure and ground state.", "Its volume ends 6% smaller than in the measured structure from which it began. The calculation leaves out thermal and zero-point expansion."]}, "run_times": {"this_property": ["r²SCAN+rVV10 single point with electric field gradients (64 atoms, 80 k-points): 21 s on 16 vCPUs (AMD EPYC).", "r²SCAN+rVV10 single point (64 atoms, 80 k-points): 26 s on 16 vCPUs (AMD EPYC).", "Together these used 13 vCPU-minutes."]}}